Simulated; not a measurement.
{"formula": "MgZr2Pd2Zn2", "space_group": "C2/m", "property": "orbital make-up of the electronic states", "method": {"name": "r²SCAN, with Löwdin's projections of the states", "program": "our DFT code", "known_error": "In our tests on 61 crystals, our DFT code and VASP agreed within 0.05 eV on a centre and 1 point on a share nine times in ten, but another choice of orbitals often changes a share by 10 to 60% of itself, and typically moves a centre by 0.1 eV, or by 0.3 for an early metal's d and 0.7 for a metal's p."}, "notes": ["Our DFT code projects the states on free atoms' orbitals, made orthogonal by Löwdin's method, and our own script averages over energy, so counts and shares are approximate.", "A shell's centre is the mean energy of the middle 80% of its filled states, over all its element's atoms, and its marks are the means around their 10% and 90% points. Its count includes its share of the bonds, so a formally empty shell has one too.", "In our tests against measurement (in arXiv:1505.05245 and arXiv:2007.11150), r²SCAN put the d states of Zn and Cd 1.6 to 3.2 eV too high.", "Energies are from the Fermi level, and states are counted down to −12 eV, or −17 for Zr 4d and Zn 3d. A shell may have gaps between its marks, so its centre is a mean and needn't be a level. Weight in a distant band can pull a mark far out, and the centre too.", "Densities of states are of both spins, and are converged to about 5%, except beside narrow peaks and in dips. Those at the Fermi level are averaged over about 0.1 eV, so beside a steep edge they take in its tail.", "The rest of the states lies in shells that aren't named, such as most elements' outer s, or in no orbital, as between the atoms. Most metals' empty p shells aren't projected on, so their neighbours' counts and shares take in part of that weight."], "values": {"filled_shells": {"Zr 4d": {"electrons_per_atom": 3.3, "centre_eV": -1.99, "lower_mark_eV": -5.0, "upper_mark_eV": -0.3}, "Pd 4d": {"electrons_per_atom": 9.3, "centre_eV": -3.75, "lower_mark_eV": -4.7, "upper_mark_eV": -2.7}, "Zn 3d": {"electrons_per_atom": 9.9, "centre_eV": -7.39, "lower_mark_eV": -7.7, "upper_mark_eV": -7.0}}, "states_at_the_fermi_level_per_eV_per_atom": 0.57, "mean_states_per_eV_per_atom_in_ranges_from_the_fermi_level": {"−1.5 to 0 eV": 0.58, "−0.3 to 0 eV": 0.61, "0 to 0.3 eV": 0.46, "0 to 1.5 eV": 0.56}, "shares_at_the_fermi_level_percent": {"Zr 4d": 60, "Pd 4d": 8, "Zn 3d": 1, "the rest": 31}, "states_at_the_fermi_level_per_eV_per_atom_of_its_element": {"Zr 4d": 1.2, "Pd 4d": 0.16, "Zn 3d": 0.013}}, "structure": {"cell": {"a": 9.189, "b": 4.396, "c": 6.378, "beta": 109.17}, "sites": [["Mg", "2a", 0, 0, 0], ["Zr", "4i", 0.3583, 0, 0.2438], ["Pd", "4i", 0.3494, 0, 0.7966], ["Zn", "4i", 0.1146, 0, 0.4397]], "relaxed_in": "r²SCAN", "starting_structure": "a calculated one from the Alexandria database"}, "ground_state": {"method": "r²SCAN", "program": "our DFT code", "energy_above_hull_meV_per_atom": 54, "magnetic_order": "none"}, "notes_on_the_results": {"notes": ["Within 1.5 eV of the Fermi level the density of states, per eV and atom and averaged over about 0.1 eV, is highest (0.68) at the upper end of that range. Within 1.5 eV of the Fermi level it is lowest (0.35) at +0.35 eV."]}, "run_times": {"this_property": ["Our DFT code, r²SCAN single point with density of states (7 atoms, 486 k-points, 3,179-point k-mesh for the density of states): 36 s on 16 vCPUs (AMD EPYC)."]}}